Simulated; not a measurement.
{"formula": "LaAgSi", "space_group": "P6_3mc", "property": "band gap", "method": {"name": "HSE06, without phonons or spin–orbit coupling", "program": "dft", "known_error": "In our tests HSE06 closed several narrow gaps, of up to 0.3 eV, and an optical one of 0.75 eV. A zero can also be false where the real crystal has a lower symmetry."}, "values": {"band_gap_eV": 0.0}, "structure": {"cell": {"a": 4.471, "c": 8.203}, "sites": [["La", "2a", 0, 0, 0], ["Ag", "2b", "1/3", "2/3", 0.2485], ["Si", "2b", "1/3", "2/3", 0.7554]], "relaxed_in": "r²SCAN", "starting_structure": "a calculated one from the Open Quantum Materials Database"}, "ground_state": {"method": "r²SCAN", "program": "dft", "energy_above_hull_meV_per_atom": 0, "band_gap_eV": 0.0, "magnetic_order": "none"}, "run_times": {"this_property": ["HSE06 single point (6 atoms, 144 k-points): 18 s on 16 vCPUs (AMD EPYC)."]}}